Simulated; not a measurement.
{"step": "Al(CH3)2(Cp)* → Al(CH3)(Cp)* + CH3*", "abbreviations": {"Cp": "cyclopentadienyl, C5H5"}, "face": "η₂-CuAl(001)", "about": "Part of a network of reactions for the thermal atomic layer deposition of CuAl on itself. The slab was cut from the crystal at rev-vdW-DF2's lattice (a = 12.064, b = 4.085, c = 6.914 Å), and is 11.3 Å thick, with its lowest 70% of atoms held and Al and Cu outermost. That cell is monoclinic, with β = 124.9°. In rev-vdW-DF2 it had the lowest surface energy of 43 endings of 6 low-index faces that aren't polar, each in its smallest cell, at chemical potentials midway between those of the film's equilibria with its two neighbouring solids. In rev-vdW-DF2's tests of this slab with Cl, CO and an adatom, a finer k-mesh than the energies' moved an energy of adsorption by up to 0.02 eV (1.6%), a wider cell (where the site was the same) by 0.01 eV (1.1%), and more held layers by 0.05 eV (3.6%), where the percentages are of those energies' mean size. The film is taken to be this form of the crystal, though it may grow in another, or be amorphous.", "method": "Plane-wave PAW DFT in our DFT code. rev-vdW-DF2 made the structures and vibrations, from starts that learned potentials proposed, and r²SCAN+rVV10, optB88-vdW and RPBE are single points on those structures. optB88-vdW is close kin to rev-vdW-DF2, so their agreement shows little, and RPBE has no dispersion, so it binds large fragments too weakly. A star marks what is adsorbed. Each fragment is alone in its cell on a clean face, where a film that grows is crowded and rough. Energies are electronic, with no zero-point energy unless they say so. The slab is Al60Cu55, with its lowest 80 atoms held, in a cell of 1.23 nm² by 30 Å, with a dipole correction. Its k-mesh is 2×2 shifted for structures and 3×3 shifted for energies, which are extrapolated from a Gaussian smearing of 0.2 eV. Each energy had a search for lower electronic states. rev-vdW-DF2's also tested for a magnet, and the other methods have spin only where it found one. Wavenumbers are with the slab held still, so by the reduced mass the stretch of a bond to one of its atoms is too low, by up to about half where that atom is much the lighter. Reactants and products are each at their lowest found, and apart, from runs that aren't among those timed here. Free molecules and solids were relaxed in rev-vdW-DF2 too, in cells and meshes of their own, and each method has one cutoff for them and the slab. Atoms count as bonded within 1.22 times the sum of their covalent radii plus 0.1 Å, and hollows of different stacking aren't told apart.", "search": "The learned potential PET-MAD began 18 scans and 40 guesses with the bonds half made, and refined the lowest, which it also tried at 24 other places. Another learned potential climbed from 32 copies of the lowest tops. DFT tried 3 of the lowest paths, and a lower one may exist. Moves between sites and conformers are taken to be faster than the step. One calculator jumped between all these structures, which is the likely cause of any warning on its trajectory's energy.", "known_errors": ["Against 15 barriers of small molecules on Ru, Rh, Ir and NiAl, derived from measurements (three are those of functionals that match molecular beams, one of them RPBE), the mean absolute error was 0.41 eV (46% of the mean size) in rev-vdW-DF2, 0.50 (55%) in r²SCAN+rVV10, 0.35 (39%) in optB88-vdW and 0.16 (18%) in RPBE. On average rev-vdW-DF2 put the 7 from the gas 0.56 eV (77%) too low, the 5 splittings on the surface 0.29 eV (31%) too low and the 3 recombinations 0.28 eV (22%) too high. In rev-vdW-DF2, 29 differences between them of over 0.2 eV (0.87 on average) were 58% off, and 86% had the right sign. So rev-vdW-DF2 missed our pass mark (0.2 eV and 25%, with differences under 50% off and 85% right in sign). RPBE met it. Trends between faces are barely tested. No measured case had a halogen, a precursor or a large ligand, or was on Mo or a silicide.", "In all 26 whole reactions that were checked against tabulated enthalpies (of metal halides, carbonyls and RuO₄), all four methods put the way from the gaseous precursor to the film too far uphill, by a mean 1.6 to 1.9 eV a molecule (47% to 57% of the mean size). Their spread doesn't show this error, and how it's shared among the steps is unknown.", "A random 162 steps were searched again on PET-MAD alone, about three times as hard and from another seed. In rev-vdW-DF2 its top was over 0.1 eV lower (about 14% of a typical barrier) in 24, and that much higher in 11. Only 10 of the lower ones were converged saddles that lead to the products, and those were at most 0.5 eV lower.", "As a test of the program alone, VASP made r²SCAN+rVV10 single points on the same structures for 1099 steps of smaller fragments without spin. Its barriers differed from our DFT code's by a mean 0.004 eV (0.6% of their mean size), and by at most 0.03."], "outcome": "The top is a saddle that was converged on DFT's forces, with a negative curvature along its mode. DFT relaxations from its two sides gave the structures before and after it. Those could stop at 0.05 eV/Å, so either may be a shelf and no true minimum.", "top_above_the_reactants_eV": {"rev-vdW-DF2": 0.08, "r²SCAN+rVV10": 0.08, "optB88-vdW": 0.08, "RPBE": 0.01, "range": "0.07 eV, of values near zero (0.00 eV without RPBE)"}, "top_above_the_free_molecule_eV": {"rev-vdW-DF2": -1.46, "r²SCAN+rVV10": -1.61, "optB88-vdW": -1.55, "RPBE": -0.24, "range": "1.37 eV, 113% of their mean size (0.15 eV without RPBE)", "signs": "agree"}, "reaction_energy_eV": {"rev-vdW-DF2": -0.09, "r²SCAN+rVV10": 0.17, "optB88-vdW": -0.18, "RPBE": -0.05, "range": "0.35 eV, 286% of their mean size (0.35 eV without RPBE)", "signs": "differ"}, "rates": {"about": "By transition-state theory, at kT/h over the highest in free energy of the top and the two sides, with no tunnelling, diffusion or count of equivalent paths. Where two fragments meet, a constant is per site, and is to be multiplied by both coverages. The adsorbate's atoms vibrate harmonically on a rigid slab, with imaginary modes and those under 50 cm⁻¹ raised to that, which understates the entropy of what is loosely bound.", "°C": [200, 300, 400], "forward": {"rev-vdW-DF2_zero_point_change_to_the_top_eV": 0.0, "rev-vdW-DF2_prefactor_over_the_top_at_300_°C_per_s": "3.6e+12", "log10_rate_constant_per_s": {"rev-vdW-DF2": [11.7, 11.8, 11.9], "r²SCAN+rVV10": [11.4, 11.7, 11.9], "optB88-vdW": [11.7, 11.8, 12.0], "RPBE": [12.5, 12.5, 12.5], "range": [1.1, 0.8, 0.6], "range_without_RPBE": [0.3, 0.1, 0.1]}}, "backward": {"rev-vdW-DF2_zero_point_change_to_the_top_eV": 0.05, "rev-vdW-DF2_prefactor_over_the_top_at_300_°C_per_s": "8.0e+12", "log10_rate_constant_per_s": {"rev-vdW-DF2": [10.5, 11.0, 11.3], "r²SCAN+rVV10": [13.0, 13.1, 13.1], "optB88-vdW": [9.6, 10.2, 10.6], "RPBE": [11.7, 11.9, 12.1], "range": [3.4, 2.9, 2.5], "range_without_RPBE": [3.4, 2.9, 2.5]}}, "from_the_gas": {"about": "Of an ideal gas that is trapped at every collision, and then either leaves or takes this step, on 15 sites a nm².", "collisions_per_site_and_s_at_10_Pa": [7300.0, 6600.0, 6100.0], "log10_chance_per_collision": {"rev-vdW-DF2": [0.0, 0.0, 0.0], "r²SCAN+rVV10": [0.0, 0.0, 0.0], "optB88-vdW": [0.0, 0.0, 0.0], "RPBE": [-4.0, -4.3, -4.5], "range": [4.0, 4.3, 4.5], "range_without_RPBE": [0.0, 0.0, 0.0]}}}, "in_rev-vdW-DF2": {"apart": {"Al(CH3)2(Cp)*": "Al to 1 Al and 1 Cu; C to 1 Al (×2)", "Al(CH3)(Cp)*": "Al to 2 Al and 1 Cu; C to 1 Al (×3)", "CH3*": "C to 1 Al"}, "along_the_path": {"before": {"eV_against_the_top_on_the_structures_mesh": 0.0, "parting_Al1–C2_Å": 2.37, "bonded": "Al to 1 Al and 1 Cu; C to 1 Al (×2)"}, "top": {"eV_against_the_top_on_the_structures_mesh": 0.0, "parting_Al1–C2_Å": 2.67, "bonded": "Al to 1 Al and 1 Cu; C to 1 Al (×2)"}, "after": {"eV_against_the_top_on_the_structures_mesh": -0.02, "parting_Al1–C2_Å": 3.27, "bonded": "Al to 1 Cu; C to 1 Al (×2)"}}, "at_the_top": {"bonds_to_the_slab_Å": {"Al1–Cu(s)": [2.35], "Al1–Al(s)": [2.87], "C2–Al(s)": [2.05], "C12–Al(s)": [2.3]}, "own_bonds_Å": {"Al1–C6": 1.98, "C10–C12": 1.44, "C12–C14": 1.42, "Al1–C16": 2.18, "C14–C16": 1.42, "C10–C18": 1.38, "C16–C18": 1.46}, "bader_charge_e": -0.38, "bader_charges_e": {"Al1": 1.91, "C2": -0.75, "C6": -0.71, "C10": -0.05, "C12": -0.36, "C14": -0.06, "C16": -0.4, "C18": -0.12}, "work_function_eV": {"clean": 4.09, "with_it": 3.79}, "d_band_centre_of_the_bonded_atoms_when_clean_eV": -3.45, "largest_move_of_a_slab_atom_Å": 0.32, "wavenumbers_cm-1": "38i 52 63 72 102 111 124 130 140 164 192 201 212 233 327 418 564 579 590 598 625 641 645 717 743 766 821 822 857 874 973 997 1035 1051 1103 1170 1174 1229 1341 1349 1377 1396 1399 1401 1411 1452 2901 2914 2950 2986 2991 3014 3075 3087 3115 3117 3134", "structure_Å": "Al1 0.00 0.00 2.27; C2 2.56 0.78 2.23; H3 3.65 0.59 2.15; H4 2.26 0.14 3.08; H5 2.43 1.83 2.50; C6 0.18 -1.57 3.46; H7 0.39 -1.29 4.50; H8 -0.76 -2.15 3.45; H9 0.98 -2.25 3.12; C10 -2.44 2.18 3.00; H11 -3.52 2.14 2.87; C12 -1.56 3.13 2.39; H13 -1.87 4.10 1.98; C14 -0.24 2.85 2.83; H15 0.65 3.44 2.60; C16 -0.28 1.68 3.63; H17 0.52 1.37 4.31; C18 -1.68 1.30 3.75; H19 -2.06 0.46 4.34; Cu(s) -0.49 0.10 -0.03; Al(s) 2.05 0.35 0.29; Al(s) -1.49 2.36 0.23"}}, "notes": ["No barrier was sought between the gas and its adsorbed state.", "In r²SCAN+rVV10 the top lies below the reactants or the products, so the barrier is only the rise to the higher of those."], "run_times": ["a search for a fragment's poses with the learned potential PET-MAD (134 atoms): 1,398 s on 16 vCPUs (Intel Xeon).", "a search for a step's saddles with the learned potential PET-MAD (134 atoms): 2,672 s on 16 vCPUs (Intel Xeon).", "rev-vdW-DF2 search for a saddle and its ends in our DFT code, with the learned potential PET-MAD choosing the steps (134 atoms): 1,869 s on 16 vCPUs (Intel Xeon).", "rev-vdW-DF2 relaxation of a slab in our DFT code (115 atoms): 109 s on 16 vCPUs (Intel Xeon).", "rev-vdW-DF2 single point on a slab in our DFT code, with a search for lower electronic states, 3 runs (115 to 134 atoms): 36 to 521 s each on 16 vCPUs (AMD EPYC).", "r²SCAN+rVV10 single point on a slab in our DFT code, with a search for lower electronic states, 2 runs (115 to 134 atoms): 228 to 327 s each on 16 vCPUs (AMD EPYC, Intel Xeon).", "optB88-vdW single point on a slab in our DFT code, with a search for lower electronic states, 2 runs (115 to 134 atoms): 124 to 135 s each on 16 vCPUs (Intel Xeon).", "RPBE single point on a slab in our DFT code, with a search for lower electronic states, 2 runs (115 to 134 atoms): 85 to 219 s each on 16 vCPUs (AMD EPYC, Intel Xeon).", "searches for saddles and their ends with a learned potential, and not DFT (134 atoms): 29 s on one shared H100.", "rev-vdW-DF2 force constants of an adsorbate by finite differences in our DFT code, 4 runs (134 atoms): 922 to 1,443 s each on 16 vCPUs (AMD EPYC, Intel Xeon)."]}